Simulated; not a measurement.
{"formula": "BaOsTeO6", "space_group": "P312", "property": "Bader charges", "method": {"name": "r²SCAN, with Bader's analysis of the density", "program": "our DFT code", "known_error": "In our tests on over 100 crystals, our DFT code's and VASP's mean charges of an element differed by 0.01 e in the median, and by about 0.3 e at most, in perchlorates, where our DFT code's match a calculation with all the electrons."}, "notes": ["A Bader charge is not an oxidation state: in a salt it's usually smaller, and in an alloy it also counts how the atoms share the space.", "Our own script averages the atoms' charges, and gives any maximum of the density on a bond between two like atoms of a non-metal or metalloid to those atoms.", "The values leave out spin–orbit coupling.", "The remaining notes are on the crystal's structure and ground state.", "With spin–orbit coupling a gap in r²SCAN is usually too narrow, so it needn't be nearer the real one than the gap without.", "The magnetic orders were compared without spin–orbit coupling, which is strong on Os, and can change which is lowest.", "r²SCAN can choose the wrong magnetic order, or give one to a crystal that really has none."], "caution": "The crystal's structure or ground state is in some doubt; see the notes after the results.", "values": {"mean_charges_e": {"Ba": 1.72, "Os": 2.1, "Te": 3.16, "O": -1.16}, "mean_basin_volumes_Å3": {"Ba": 26.1, "Os": 12.1, "Te": 9.6, "O": 15.4}}, "structure": {"cell": {"a": 5.32, "c": 5.744}, "sites": [["Ba", "1a", 0, 0, 0], ["Os", "1d", "1/3", "2/3", 0.5], ["Te", "1f", "2/3", "1/3", 0.5], ["O", "6l", -0.0028, 0.383, 0.6913]], "relaxed_in": "r²SCAN", "starting_structure": "a calculated one from the Alexandria database"}, "ground_state": {"method": "r²SCAN", "program": "our DFT code", "energy_above_hull_meV_per_atom": 38, "magnetic_order": "antiferromagnetic"}, "notes_on_the_results": {"notes": ["The remaining notes are on the crystal's structure and ground state.", "Without a U, the gap in r²SCAN of a compound with moments on an open d shell can be several times too narrow.", "By the formula's charges, its Os has four 5d electrons, and in an octahedron spin–orbit coupling usually leaves such an ion with no moment (J = 0). So the real crystal may well have no moments on Os, and no order of them. In our tests K₂OsBr₆ and Ba₂YIrO₆ kept their moments even with the coupling, though both are really non-magnetic (Warzanowski et al., doi:10.1103/PhysRevB.108.125120, 2023; and Hammerath et al., arXiv:1707.06027, 2017)."]}, "run_times": {"this_property": ["Our DFT code, r²SCAN single point with Bader charges (18 atoms, 196 k-points, spin-polarised): 26 s on 16 vCPUs (Intel Xeon)."]}}